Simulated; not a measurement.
{"material": "amorphous SiO₂/largely crystalline HfO₂ with an oxide layer of 75% Ge and 25% Al", "family": "dipole layers between amorphous silica and largely crystalline hafnia", "design": {"dopant": "Ge", "codopant": "Al", "share": 25}, "added_cations_1e14_per_cm2": {"Al": 1.81, "Ge": 5.44}, "method": "Learned potentials made this structure. NEP89 quenched the two films, and PET-MAD relaxed them, and then, with every mass set to 25 u, melted the middle of the stack at 5000 K, held it at 3200 K for 4.5 ps, cooled it to 1400 K in 9 ps and then to 100 K, and relaxed it. r²SCAN at 500 eV (PAW, Γ point, dipole correction) then relaxed it for up to 12 steps, towards 0.12 eV/Å. Atoms tagged 0 stayed where the potentials put them, and those tagged 2 moved as one body. The undoped stacks' and crystalline oxides' values were calculated beforehand in the DFT code, with the same PAW files. A threshold shift is the vacuum step of a blank, which is the same stack with a layer of HfO₂, less this stack's.", "check_against_measurements": "This method missed its check: for six elements, differences between mean shifts were 0.32 V off, where 0.25 was allowed and predicting no change gives 0.44. That supports a large change's direction, and not its size. The other quantities are unchecked. Measured with Al alone, in other stacks: +40 mV for each 10¹⁴/cm² (Suarez-Segovia et al., IEEE Electron Device Letters), and +0.12 V for 0.56 nm of its oxide (Zheng et al., IEEE Transactions on Electron Devices, 2022). No measured shift was compared for Ge.", "limits": "There is no silicon channel, gate metal or fixed charge, and the layer was put at the interface by hand. The potentials have no explicit long-range electrostatics. PET-MAD's energies favour large dipoles more than r²SCAN's do, so it probably exaggerates differences between layers. The slab's free faces can set its gap. The melt's height is fixed by an assumed volume for each oxide, which the added thickness mostly repeats.", "note": "This is one small glass. Its step scatters from glass to glass by 0.6 to 1.2 V, depending on the layer, so only the mean of many is a prediction. A state's shares are as the DFT code divides it among the atoms, and another division would give other shares.", "zero_of_the_shifts": "The blank only adds HfO₂ to HfO₂, which should shift nothing, yet its vacuum step lies 0.26 ± 0.05 V from that of the stack with no layer, for an unknown cause. So the zero of these shifts is unsure by about that much, and those from the blank were mostly more negative than the measured ones.", "threshold_shift_of_all_cells_V": {"mean": 0.017, "standard_error": 0.077, "cells": 126, "mean_from_the_stack_with_no_layer": 0.277}, "r2SCAN": {"vacuum_step_hafnia_less_silica_eV": -3.353, "slab_gap_eV": 2.521, "highest_filled_state_shares": {"Si": 0.03, "O": 0.96, "Hf": 0.0, "Ge": 0.01, "Al": 0.0}, "lowest_empty_state_shares": {"Si": 0.0, "O": 0.48, "Hf": 0.3, "Ge": 0.21, "Al": 0.0}, "threshold_shift_V": 1.659, "largest_force_left_eV_per_angstrom": 0.099, "dopants": {"Al": {"effective_coordination_number": 3.84, "oxygen_bond_angstrom": 1.743, "share_of_its_oxygens_on_Si": 0.25, "share_of_its_oxygens_on_Hf": 0.62}, "Ge": {"effective_coordination_number": 4.19, "oxygen_bond_angstrom": 1.784, "share_of_its_oxygens_on_Si": 0.43, "share_of_its_oxygens_on_Hf": 0.43}}, "Si_O_Si_bridges": 40, "oxygens_on_one_Si": 16, "O_O_bonds": 0}, "structure_from_the_learned_potentials": {"cell_angstrom": [10.5, 10.5, 29.0], "elements": "Si O O O O O Si O O O O O Si Si O Si O O O Si O O O Si O Si Si Si O O Si Si O Si Si Si O O O Si Si O Si O O Si O O O O O Si O Si O O O O Si O Si O Si O O O O O O O O O O O O O O O Hf Hf O O O O O Hf Hf Hf Hf O O O O O O O Hf O Hf Hf O Hf O Hf Hf O O O O O Hf O O O O O O Hf O O O Hf O O Hf Hf O Hf O O Hf O Hf Hf O Hf O O O O O O Hf Hf O O Ge O Al O Ge O O O Ge O O O Al Ge O Ge O O O O Ge", "tags": "11011111001111111000010010000111011000100000100000101010101000101110011111122212122121211121221121222221222111211212211212111112221221221112221111111111111111111111111", "positions_angstrom": [[8.361, 1.555, 14.381], [2.029, 5.994, 12.945], [5.498, 1.942, 7.753], [7.531, 9.473, 11.543], [9.817, 5.106, 11.19], [5.321, 7.927, 11.687], [1.915, 6.1, 9.209], [4.215, 3.107, 14.618], [8.62, 5.064, 6.653], [3.021, 6.167, 7.959], [3.776, 1.122, 12.662], [7.705, 3.686, 10.884], [6.096, 9.085, 10.856], [7.004, 3.02, 12.155], [4.541, 5.353, 12.022], [6.705, 5.268, 14.444], [7.173, 6.084, 11.53], [2.45, 4.68, 5.75], [6.457, 4.384, 7.982], [3.416, 8.642, 6.214], [3.221, 0.674, 7.393], [8.25, 5.79, 9.196], [1.993, 8.897, 7.01], [6.089, 3.212, 6.93], [8.19, 5.698, 14.967], [8.752, 9.887, 7.275], [2.376, 6.126, 6.444], [6.188, 8.374, 7.765], [5.011, 3.895, 5.927], [3.758, 1.691, 9.89], [2.907, 5.363, 11.768], [4.562, 1.305, 11.251], [9.232, 0.253, 5.975], [8.292, 5.197, 10.692], [8.9, 7.146, 14.77], [0.744, 7.982, 7.536], [3.233, 3.182, 7.745], [9.786, 8.64, 7.447], [0.981, 7.443, 9.038], [7.53, 5.58, 7.769], [8.826, 3.444, 6.554], [0.48, 1.343, 7.593], [0.002, 1.269, 6.033], [3.533, 9.895, 5.183], [2.8, 6.364, 10.514], [3.462, 3.5, 6.146], [7.404, 2.807, 6.083], [4.726, 8.61, 7.147], [8.807, 0.345, 8.594], [3.287, 2.171, 5.239], [5.956, 6.55, 13.811], [3.953, 1.818, 8.294], [0.95, 4.319, 15.031], [2.821, 0.724, 5.786], [3.905, 7.245, 18.224], [9.991, 2.781, 5.626], [5.629, 2.451, 11.581], [9.069, 2.975, 8.096], [5.722, 6.45, 12.163], [6.768, 6.92, 7.347], [9.789, 1.638, 8.653], [0.836, 6.633, 6.606], [3.553, 1.706, 14.153], [7.237, 9.408, 7.101], [5.192, 10.392, 10.865], [10.468, 2.188, 10.036], [2.272, 3.899, 11.443], [3.229, 7.18, 5.533], [1.272, 0.677, 5.272], [8.563, 7.834, 13.363], [6.78, 4.054, 13.415], [6.268, 8.561, 9.356], [8.774, 5.151, 20.049], [6.071, 5.69, 19.663], [6.389, 1.487, 19.695], [10.086, 5.276, 23.767], [2.029, 5.282, 23.806], [7.597, 3.534, 21.998], [10.1, 10.376, 19.702], [0.881, 0.026, 23.387], [6.132, 8.568, 19.444], [10.124, 3.526, 21.81], [2.03, 8.776, 23.807], [8.54, 8.234, 15.914], [4.831, 5.288, 23.748], [7.602, 8.61, 17.895], [3.462, 8.781, 22.272], [10.182, 3.608, 19.687], [2.668, 1.674, 18.329], [1.008, 7.346, 18.003], [4.832, 1.787, 23.75], [8.825, 8.769, 20.148], [10.123, 7.028, 21.811], [4.872, 7.033, 21.79], [9.354, 1.776, 20.031], [6.745, 3.667, 17.978], [8.714, 5.284, 22.294], [9.459, 9.698, 17.843], [8.714, 1.784, 22.294], [0.882, 7.029, 23.389], [7.599, 7.036, 21.999], [6.122, 0.036, 23.382], [4.831, 8.785, 23.746], [2.391, 8.895, 18.554], [0.883, 3.528, 23.389], [2.343, 0.028, 21.989], [4.871, 3.531, 21.794], [1.681, 9.462, 16.721], [0.042, 6.999, 15.018], [3.67, 5.393, 20.128], [6.124, 3.535, 23.382], [2.825, 6.478, 15.514], [3.762, 8.663, 20.218], [7.271, 5.286, 23.811], [3.863, 1.799, 20.138], [2.346, 3.531, 21.992], [10.086, 8.784, 23.766], [10.265, 7.098, 19.704], [0.832, 5.421, 19.983], [2.033, 1.777, 23.806], [6.54, 6.924, 17.31], [6.124, 7.036, 23.379], [6.496, 10.039, 16.982], [7.133, 1.923, 15.402], [5.181, 10.408, 19.73], [0.083, 8.433, 16.66], [2.319, 4.875, 17.479], [3.463, 1.78, 22.275], [7.274, 1.787, 23.817], [7.596, 0.037, 22.0], [5.432, 3.171, 19.597], [7.271, 8.787, 23.812], [3.462, 5.283, 22.274], [5.545, 2.869, 16.128], [2.343, 7.031, 21.987], [8.714, 8.786, 22.293], [6.236, 9.749, 13.962], [0.944, 8.708, 20.039], [8.948, 6.988, 18.146], [4.87, 0.034, 21.793], [10.091, 1.778, 23.763], [10.122, 0.024, 21.807], [7.532, 5.457, 18.342], [4.505, 6.725, 16.348], [1.655, 3.154, 19.382], [7.863, 1.856, 12.86], [5.507, 9.925, 15.536], [1.569, 2.268, 16.803], [2.285, 4.868, 19.212], [9.686, 2.32, 14.915], [4.861, 7.076, 19.811], [1.069, 4.722, 9.275], [8.831, 10.486, 14.208], [4.559, 8.515, 15.707], [1.029, 3.909, 16.806], [0.052, 3.01, 12.43], [1.408, 0.328, 19.024], [3.865, 10.426, 18.24], [1.514, 6.007, 14.537], [0.541, 3.766, 10.778], [10.008, 4.101, 17.697], [0.613, 2.786, 13.998], [4.425, 0.85, 15.37], [1.942, 1.692, 14.278], [5.767, 4.898, 15.743], [4.406, 2.788, 17.828], [7.808, 9.419, 13.258]]}, "structure_after_r2SCAN": {"cell_angstrom": [10.5, 10.5, 29.0], "elements": "Si O O O O O Si O O O O O Si Si O Si O O O Si O O O Si O Si Si Si O O Si Si O Si Si Si O O O Si Si O Si O O Si O O O O O Si O Si O O O O Si O Si O Si O O O O O O O O O O O O O O O Hf Hf O O O O O Hf Hf Hf Hf O O O O O O O Hf O Hf Hf O Hf O Hf Hf O O O O O Hf O O O O O O Hf O O O Hf O O Hf Hf O Hf O O Hf O Hf Hf O Hf O O O O O O Hf Hf O O Ge O Al O Ge O O O Ge O O O Al Ge O Ge O O O O Ge", "tags": "11011111001111111000010010000111011000100000100000101010101000101110011111122212122121211121221121222221222111211212211212111112221221221112221111111111111111111111111", "positions_angstrom": [[8.444, 1.177, 14.308], [2.273, 5.572, 13.037], [5.498, 1.942, 7.753], [7.441, 9.238, 11.56], [9.886, 5.025, 11.174], [5.344, 7.591, 11.707], [1.906, 6.073, 9.2], [4.162, 2.761, 14.834], [8.62, 5.064, 6.653], [3.021, 6.167, 7.959], [3.98, 1.125, 12.649], [7.884, 3.485, 10.818], [6.004, 8.823, 10.886], [7.203, 2.66, 11.999], [4.616, 5.019, 11.829], [6.777, 4.785, 14.322], [7.242, 5.807, 11.598], [2.45, 4.68, 5.75], [6.457, 4.384, 7.982], [3.416, 8.642, 6.214], [3.221, 0.674, 7.393], [8.245, 5.738, 9.217], [1.993, 8.897, 7.01], [6.089, 3.212, 6.93], [8.301, 5.231, 14.699], [8.752, 9.887, 7.275], [2.376, 6.126, 6.444], [6.188, 8.374, 7.765], [5.011, 3.895, 5.927], [3.823, 1.566, 9.881], [2.976, 5.108, 11.682], [4.647, 1.061, 11.176], [9.232, 0.253, 5.975], [8.364, 5.041, 10.66], [9.042, 6.671, 14.613], [0.744, 7.982, 7.536], [3.233, 3.182, 7.745], [9.786, 8.64, 7.447], [0.998, 7.434, 9.042], [7.53, 5.58, 7.769], [8.826, 3.444, 6.554], [0.48, 1.343, 7.593], [0.002, 1.269, 6.033], [3.533, 9.895, 5.183], [2.74, 6.247, 10.569], [3.462, 3.5, 6.146], [7.404, 2.807, 6.083], [4.726, 8.61, 7.147], [8.807, 0.345, 8.594], [3.287, 2.171, 5.239], [5.924, 6.081, 13.82], [3.953, 1.818, 8.294], [1.028, 3.805, 15.07], [2.821, 0.724, 5.786], [4.094, 6.533, 18.251], [9.991, 2.781, 5.626], [5.982, 1.929, 11.291], [9.069, 2.975, 8.096], [5.755, 6.111, 12.14], [6.768, 6.92, 7.347], [9.789, 1.638, 8.653], [0.836, 6.633, 6.606], [3.617, 1.394, 14.177], [7.237, 9.408, 7.101], [4.946, 10.01, 10.947], [10.478, 2.137, 10.042], [2.322, 3.691, 11.255], [3.229, 7.18, 5.533], [1.272, 0.677, 5.272], [8.688, 7.484, 13.28], [6.723, 3.605, 13.262], [6.24, 8.447, 9.362], [8.847, 4.425, 20.033], [6.214, 5.198, 19.666], [6.429, 0.961, 19.708], [10.21, 4.508, 23.756], [2.153, 4.514, 23.795], [7.721, 2.766, 21.987], [10.261, 9.627, 19.718], [1.005, -0.741, 23.376], [6.337, 8.05, 19.406], [10.248, 2.758, 21.799], [2.154, 8.008, 23.795], [8.687, 7.66, 15.857], [4.955, 4.52, 23.737], [7.747, 8.027, 17.765], [3.586, 8.013, 22.261], [10.211, 2.842, 19.669], [2.704, 0.914, 18.2], [1.109, 6.709, 17.943], [4.956, 1.02, 23.739], [9.02, 8.017, 20.17], [10.247, 6.26, 21.799], [4.996, 6.265, 21.778], [9.438, 0.995, 20.045], [6.657, 3.135, 17.974], [8.838, 4.516, 22.283], [9.615, 9.031, 17.844], [8.838, 1.016, 22.283], [1.006, 6.261, 23.378], [7.723, 6.268, 21.988], [6.246, -0.732, 23.371], [4.955, 8.018, 23.735], [2.54, 8.175, 18.551], [1.007, 2.76, 23.378], [2.467, -0.74, 21.977], [4.995, 2.763, 21.782], [1.821, 8.892, 16.762], [0.175, 6.491, 14.902], [3.812, 4.187, 20.074], [6.248, 2.767, 23.37], [2.919, 5.91, 15.66], [3.937, 7.989, 20.207], [7.395, 4.518, 23.8], [3.896, 1.047, 20.11], [2.47, 2.763, 21.98], [10.21, 8.016, 23.755], [10.406, 6.361, 19.673], [0.928, 4.649, 19.974], [2.157, 1.01, 23.795], [6.669, 6.355, 17.275], [6.248, 6.268, 23.367], [6.628, 9.496, 16.926], [7.204, 1.534, 15.313], [5.282, 9.901, 19.712], [0.253, 7.834, 16.602], [2.259, 4.15, 17.503], [3.587, 1.013, 22.263], [7.398, 1.019, 23.805], [7.719, -0.73, 21.989], [5.319, 2.63, 19.586], [7.395, 8.019, 23.801], [3.586, 4.515, 22.263], [5.628, 2.391, 16.174], [2.467, 6.263, 21.976], [8.837, 8.019, 22.282], [6.261, 9.181, 13.992], [1.124, 7.924, 20.06], [9.046, 6.335, 18.134], [4.994, -0.734, 21.782], [10.215, 1.01, 23.752], [10.246, -0.744, 21.796], [7.639, 4.846, 18.33], [4.679, 6.195, 16.281], [1.632, 2.314, 19.334], [8.104, 1.566, 12.772], [5.536, 9.443, 15.542], [1.518, 1.555, 16.763], [2.339, 3.984, 19.213], [9.799, 1.865, 14.858], [5.178, 6.652, 19.742], [1.055, 4.695, 9.216], [8.822, 10.09, 14.172], [4.585, 8.039, 15.802], [0.992, 3.212, 16.785], [0.137, 3.01, 12.454], [1.581, -0.437, 19.111], [3.999, 9.737, 18.185], [1.666, 5.455, 14.588], [0.584, 3.698, 10.7], [9.961, 3.378, 17.691], [0.679, 2.389, 13.899], [4.51, 0.42, 15.322], [2.0, 1.274, 14.174], [5.974, 4.391, 15.7], [4.383, 2.121, 17.81], [7.828, 9.014, 13.229]]}, "run_times": ["melt and quench of 2 cells with the learned potential PET-MAD, 64 runs (167 atoms): 1,915 to 5,042 s each on 4 vCPUs (AMD EPYC, Intel Xeon).", "r²SCAN relaxation, 128 runs (167 atoms): 102 to 1,306 s each on 16 vCPUs (AMD EPYC, Intel Xeon).", "HSE06 single point, 4 runs (167 atoms): 376 to 426 s each on 16 vCPUs (AMD EPYC)."]}